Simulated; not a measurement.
{"formula": "Cr2Ti6O15", "space_group": "P-1", "property": "orbital make-up of the electronic states", "method": {"name": "r²SCAN+U (U = 1 eV on Cr and 1.4 eV on Ti), with Löwdin's projections of the states", "program": "our DFT code", "known_error": "In our tests on eleven compounds of Cr to Ni, VASP's U, which acts on other orbitals than our DFT code's, gave the d states 1 to 9 points more of the valence edge, in one made the lowest empty state another band's, and moved the d states' centre up by up to 0.4 eV and the anion's p down by up to 0.6 in the five where those were compared, while another choice of orbitals often changes a share by 10 to 60% of itself."}, "notes": ["Our DFT code projects the states on free atoms' orbitals, made orthogonal by Löwdin's method, and our own script averages over energy, so counts and shares are approximate.", "A shell's centre is the mean energy of the middle 80% of its filled states, over all its element's atoms, and its marks are the means around their 10% and 90% points. Its count includes its share of the bonds, so a formally empty shell has one too.", "What a shell has below the lowest energy that is counted, as in the 2s bands of N, O and F, is left out, so its count can be short.", "Energies are from the valence-band top, and states are counted down to −12 eV. A shell may have gaps between its marks, so its centre is a mean and needn't be a level. Weight in a distant band can pull a mark far out, and the centre too.", "The U lowers the filled states of the shell that it acts on and raises the empty ones, so these figures depend on its size.", "The shares of the highest filled and the lowest empty state are means over any states that are degenerate with them. Those within 0.3 eV can differ, since a flatter band nearby can outweigh that state.", "The rest of the states lies in shells that aren't named, such as most elements' outer s, or in no orbital, as between the atoms. Most metals' empty p shells aren't projected on, so their neighbours' counts and shares take in part of that weight.", "The remaining notes are on the crystal's structure and ground state.", "In our tests on oxides, the gap in r²SCAN with a U missed measured ones by 0.5 eV on average, and was about as often too wide as too narrow.", "r²SCAN+U can choose the wrong magnetic order, or give one to a crystal that really has none."], "values": {"filled_shells": {"Cr 3d": {"electrons_per_atom": 4.1, "centre_eV": -2.53, "lower_mark_eV": -5.7, "upper_mark_eV": -0.5}, "Ti 3d": {"electrons_per_atom": 1.8, "centre_eV": -4.47, "lower_mark_eV": -5.8, "upper_mark_eV": -2.4}, "O 2p": {"electrons_per_atom": 4.9, "centre_eV": -3.69, "lower_mark_eV": -5.7, "upper_mark_eV": -1.8}}, "shares_within_0.3_eV_of_the_valence_band_top_percent": {"Cr 3d": 47, "O 2p": 44, "Ti 3d": 7, "the rest": 3}, "shares_within_0.3_eV_of_the_conduction_band_bottom_percent": {"Ti 3d": 91, "O 2p": 5, "Cr 3d": 2, "the rest": 2}, "shares_of_the_highest_filled_state_percent": {"Cr 3d": 48, "O 2p": 43, "Ti 3d": 6, "the rest": 3}, "shares_of_the_lowest_empty_state_percent": {"Ti 3d": 96, "O 2p": 2, "Cr 3d": 1, "the rest": 1}}, "structure": {"cell": {"a": 5.465, "b": 7.156, "c": 13.34, "alpha": 100.53, "beta": 97.27, "gamma": 108.55}, "sites": [["Cr", "2i", 0.2017, 0.2151, 0.0414], ["Cr", "2i", 0.2122, 0.7134, 0.0397], ["Ti", "2i", 0.1465, 0.9619, 0.8215], ["Ti", "2i", 0.1647, 0.4732, 0.8315], ["Ti", "2i", 0.1644, 0.6003, 0.4318], ["Ti", "2i", 0.1772, 0.1056, 0.4382], ["Ti", "2i", 0.4952, 0.6906, 0.6977], ["Ti", "2i", 0.4966, 0.1864, 0.7001], ["O", "2i", 0.0715, 0.8475, 0.4767], ["O", "2i", 0.0833, 0.2352, 0.8918], ["O", "2i", 0.0856, 0.4518, 0.0821], ["O", "2i", 0.1234, 0.0201, 0.6877], ["O", "2i", 0.1443, 0.6438, 0.2903], ["O", "2i", 0.1918, 0.9423, 0.9726], ["O", "2i", 0.1944, 0.5677, 0.5747], ["O", "2i", 0.2206, 0.1768, 0.1825], ["O", "2i", 0.2348, 0.7317, 0.7796], ["O", "2i", 0.2656, 0.3595, 0.3906], ["O", "2i", 0.4, 0.4357, 0.7429], ["O", "2i", 0.4166, 0.0566, 0.3478], ["O", "2i", 0.4283, 0.6369, 0.948], ["O", "2i", 0.468, 0.2256, 0.5561], ["O", "2i", 0.4892, 0.8515, 0.1619]], "relaxed_in": "r²SCAN+U (U = 1 eV on Cr and 1.4 eV on Ti)", "starting_structure": "a calculated one from the Open Quantum Materials Database"}, "ground_state": {"method": "r²SCAN+U", "program": "our DFT code", "energy_above_hull_meV_per_atom": 25, "magnetic_order": "antiferromagnetic"}, "run_times": {"this_property": ["Our DFT code, r²SCAN+U single point with density of states (92 atoms, 36 k-points, 270-point k-mesh for the density of states, spin-polarised): 22 min on 16 vCPUs (AMD EPYC)."]}}